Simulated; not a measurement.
{"step": "Hf(HCl)Cp2N* → HfCp2N* + HCl*", "abbreviations": {"Cp": "cyclopentadienyl, C5H5"}, "face": "HfN(100)", "about": "Part of a network of reactions for the thermal atomic layer deposition of HfN on itself. The slab was cut from the crystal at rev-vdW-DF2's lattice (a = 4.529 Å), and is 6.9 Å thick, with its lowest 50% of atoms held and Hf and N outermost. In rev-vdW-DF2 it had the lowest surface energy of 6 endings with the film's own formula, of 6 low-index faces that aren't polar, each in its smallest cell. In rev-vdW-DF2's tests of this slab with Cl, CO and an adatom, a finer k-mesh than the energies' moved an energy of adsorption by up to 0.02 eV (1.1%), a wider cell (where the site was the same) by 0.01 eV (0.6%), and more held layers by 0.07 eV (3.0%), where the percentages are of those energies' mean size. Its low work function can bring the program's warning of density in the vacuum, but 7.5 Å more vacuum moved the energies of NH₃, NH₂ and Br by at most 0.001 eV (0.1% of their binding). Vibrations are taken on a rigid slab, so by the reduced mass the stretch of a bond to one of its N, other than H's, can be a quarter or more too low.", "method": "Plane-wave PAW DFT in our DFT code. rev-vdW-DF2 made the structures and vibrations, from starts that learned potentials proposed, and r²SCAN+rVV10, optB88-vdW and RPBE are single points on those structures. optB88-vdW is close kin to rev-vdW-DF2, so their agreement shows little, and RPBE has no dispersion, so it binds large fragments too weakly. A star marks what is adsorbed. Each fragment is alone in its cell on a clean face, where a film that grows is crowded and rough. Energies are electronic, with no zero-point energy unless they say so. The slab is Hf60N60, with its lowest 60 atoms held, in a cell of 1.54 nm² by 27.5 Å, with a dipole correction. Its k-mesh is 2×2 shifted for structures and 3×3 shifted for energies, which are extrapolated from a Gaussian smearing of 0.2 eV. Each energy had a search for lower electronic states. rev-vdW-DF2's also tested for a magnet, and the other methods have spin only where it found one. Wavenumbers are with the slab held still, so by the reduced mass the stretch of a bond to one of its atoms is too low, by up to about half where that atom is much the lighter. Reactants and products are each at their lowest found, and apart, from runs that aren't among those timed here. Atoms count as bonded within 1.22 times the sum of their covalent radii plus 0.1 Å, and hollows of different stacking aren't told apart.", "search": "The learned potential PET-MAD began 18 scans and 40 guesses with the bonds half made, and refined the lowest, which it also tried at 24 other places. Another learned potential climbed from 32 copies of the lowest tops. DFT tried 2 of the lowest paths, and a lower one may exist. Moves between sites and conformers are taken to be faster than the step. One calculator jumped between all these structures, which is the likely cause of any warning on its trajectory's energy.", "known_errors": ["Against 15 barriers of small molecules on Ru, Rh, Ir and NiAl, derived from measurements (three are those of functionals that match molecular beams, one of them RPBE), the mean absolute error was 0.41 eV (46% of the mean size) in rev-vdW-DF2, 0.50 (55%) in r²SCAN+rVV10, 0.35 (39%) in optB88-vdW and 0.16 (18%) in RPBE. On average rev-vdW-DF2 put the 7 from the gas 0.56 eV (77%) too low, the 5 splittings on the surface 0.29 eV (31%) too low and the 3 recombinations 0.28 eV (22%) too high. In rev-vdW-DF2, 29 differences between them of over 0.2 eV (0.87 on average) were 58% off, and 86% had the right sign. So rev-vdW-DF2 missed our pass mark (0.2 eV and 25%, with differences under 50% off and 85% right in sign). RPBE met it. Trends between faces are barely tested. No measured case had a halogen, a precursor or a large ligand, or was on Mo or a silicide.", "In all 26 whole reactions that were checked against tabulated enthalpies (of metal halides, carbonyls and RuO₄), all four methods put the way from the gaseous precursor to the film too far uphill, by a mean 1.6 to 1.9 eV a molecule (47% to 57% of the mean size). Their spread doesn't show this error, and how it's shared among the steps is unknown.", "A random 162 steps were searched again on PET-MAD alone, about three times as hard and from another seed. In rev-vdW-DF2 its top was over 0.1 eV lower (about 14% of a typical barrier) in 24, and that much higher in 11. Only 10 of the lower ones were converged saddles that lead to the products, and those were at most 0.5 eV lower.", "As a test of the program alone, VASP made r²SCAN+rVV10 single points on the same structures for 1099 steps of smaller fragments without spin. Its barriers differed from our DFT code's by a mean 0.004 eV (0.6% of their mean size), and by at most 0.03."], "outcome": "The top is a saddle that was converged on DFT's forces, with a negative curvature along its mode. DFT relaxations from its two sides gave the structures before and after it. Those could stop at 0.05 eV/Å, so either may be a shelf and no true minimum.", "in_rev-vdW-DF2": {"apart": {"HfCp2N*": "Hf to 4 Hf and 1 N; C to 1 Hf (×3); N to 1 Hf"}, "along_the_path": {"before": {"eV_against_the_top_on_the_structures_mesh": -0.16, "parting_Hf1–Cl22_Å": 2.71, "bonded": "N to 1 Hf"}, "top": {"eV_against_the_top_on_the_structures_mesh": 0.0, "parting_Hf1–Cl22_Å": 2.96, "bonded": "Hf to 1 Hf; N to 1 Hf"}, "after": {"eV_against_the_top_on_the_structures_mesh": -3.22, "parting_Hf1–Cl22_Å": 6.72, "bonded": "Hf to 3 Hf; C to 1 Hf; Cl to 1 Hf; H to 1 Hf; N to 1 Hf"}}, "at_the_top": {"bonds_to_the_slab_Å": {"Hf1–Hf(s)": [3.74], "N24–Hf(s)": [1.96]}, "own_bonds_Å": {"Hf1–C2": 2.6, "Hf1–C4": 2.59, "C2–C4": 1.41, "Hf1–C6": 2.52, "C4–C6": 1.43, "Hf1–C8": 2.51, "C6–C8": 1.42, "Hf1–C10": 2.53, "C2–C10": 1.43, "C8–C10": 1.42, "Hf1–C12": 2.58, "Hf1–C14": 2.52, "C12–C14": 1.43, "Hf1–C16": 2.54, "C14–C16": 1.42, "Hf1–C18": 2.54, "C16–C18": 1.41, "Hf1–C20": 2.56, "C12–C20": 1.41, "C18–C20": 1.43, "Hf1–Cl22": 2.96, "Cl22–H23": 1.31, "Hf1–N24": 1.92}, "bader_charge_e": -0.81, "bader_charges_e": {"Hf1": 2.02, "C2": -0.13, "C4": -0.14, "C6": -0.2, "C8": -0.14, "C10": -0.17, "C12": -0.13, "C14": -0.2, "C16": -0.12, "C18": -0.15, "C20": -0.17, "Cl22": -0.29, "N24": -1.48}, "work_function_eV": {"clean": 2.87, "with_it": 2.51}, "d_band_centre_of_the_bonded_atoms_when_clean_eV": 1.44, "moment_of_the_cell_μB": 0.32, "largest_move_of_a_slab_atom_Å": 0.44, "wavenumbers_cm-1": "84i 25 30 34 42 46 56 67 73 89 96 122 187 232 242 246 249 260 275 318 325 427 589 593 597 599 717 726 747 756 761 764 823 828 829 830 839 843 850 857 863 995 996 1003 1004 1045 1049 1051 1052 1118 1120 1239 1243 1349 1350 1356 1357 1413 1417 1424 1427 2555 3044 3077 3109 3116 3125 3126 3139 3145 3148 3151", "structure_Å": "Hf1 0.00 0.00 3.87; C2 1.35 -1.44 5.56; H3 1.07 -1.43 6.61; C4 0.87 -2.34 4.58; H5 0.17 -3.15 4.74; C6 1.46 -1.98 3.33; H7 1.37 -2.57 2.42; C8 2.33 -0.88 3.56; H9 2.90 -0.35 2.79; C10 2.24 -0.53 4.93; H11 2.78 0.28 5.42; C12 -1.95 -0.96 5.26; H13 -1.79 -1.87 5.82; C14 -2.36 -0.88 3.89; H15 -2.63 -1.72 3.26; C16 -2.47 0.49 3.55; H17 -2.76 0.91 2.59; C18 -2.06 1.26 4.66; H19 -2.00 2.35 4.70; C20 -1.73 0.36 5.72; H21 -1.40 0.64 6.72; Cl22 1.09 2.69 4.41; H23 1.37 3.14 5.61; N24 0.26 1.00 2.25; Hf(s) 0.26 1.08 0.30"}}, "notes": ["Hf(HCl)Cp2N* has no energy, as it relaxed to HfCp2NCl* + H*.", "HCl* has no energy, as it relaxed to Cl* + H*.", "Whatever has over nine atoms other than H is in a wider cell than the rest. Each energy is taken against its own cell's clean slab.", "Past the top further bonds part, to give HfCp2N* + Cl* + H*, so the path doesn't end at the equation's products, and any backward rate follows only from detailed balance."], "doubts": ["Some of these results are doubtful; see the notes after them."], "notes_on_the_results": {"doubts": ["HfCp2N* has a ring that lies on the slab, and holds its Hf by only one carbon, so it's well on the way to splitting."]}, "run_times": ["a search for a fragment's poses with the learned potential PET-MAD (144 atoms): 2,315 s on 16 vCPUs (Intel Xeon).", "a search for a step's saddles with the learned potential PET-MAD (144 atoms): 1,182 s on 16 vCPUs (AMD EPYC).", "rev-vdW-DF2 search for a saddle and its ends in our DFT code, with the learned potential PET-MAD choosing the steps, 2 runs (144 atoms): 3,103 to 8,503 s each on 16 vCPUs (AMD EPYC, Intel Xeon).", "rev-vdW-DF2 relaxation of a slab in our DFT code (120 atoms): 125 s on 16 vCPUs (AMD EPYC).", "a run of our DFT code that needed more memory (120 atoms): 345 s on 16 vCPUs (AMD EPYC).", "rev-vdW-DF2 single point on a slab in our DFT code, with a search for lower electronic states, 2 runs (120 to 144 atoms): 735 to 1,102 s each on 32 vCPUs (AMD EPYC, Intel Xeon).", "r²SCAN+rVV10 single point on a slab in our DFT code, with a search for lower electronic states (120 atoms): 994 s on 16 vCPUs (Intel Xeon).", "optB88-vdW single point on a slab in our DFT code, with a search for lower electronic states (120 atoms): 323 s on 16 vCPUs (Intel Xeon).", "RPBE single point on a slab in our DFT code, with a search for lower electronic states (120 atoms): 226 s on 16 vCPUs (Intel Xeon).", "rev-vdW-DF2 single point on a slab in our DFT code, with a search for lower electronic states (120 atoms): 122 s on 16 vCPUs (AMD EPYC).", "searches for saddles and their ends with a learned potential, and not DFT (144 atoms): 44 s on one shared H100.", "r²SCAN+rVV10 single point on a slab in our DFT code, with a search for lower electronic states (144 atoms): 992 s on 32 vCPUs (AMD EPYC).", "optB88-vdW single point on a slab in our DFT code, with a search for lower electronic states (144 atoms): 785 s on 32 vCPUs (AMD EPYC).", "RPBE single point on a slab in our DFT code, with a search for lower electronic states (144 atoms): 726 s on 32 vCPUs (AMD EPYC).", "rev-vdW-DF2 force constants of an adsorbate by finite differences in our DFT code, 4 runs (144 atoms): 3,562 to 8,557 s each on 16 vCPUs (AMD EPYC, Intel Xeon)."]}